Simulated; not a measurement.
{"formula": "Sn2SbO6", "space_group": "P4_2/mnm", "property": "Mössbauer parameters", "of": {"nucleus": "119Sn"}, "method": {"name": "r²SCAN", "program": "dft", "known_error": "In our tests its isomer shifts missed 27 measured ones by 0.12 mm/s on average, and its splittings were typically a quarter off, and too large for tin(II)."}, "notes": ["The parameters are for atoms at rest. Velocities are for the γ ray of 23.87 keV. The splitting has the sign of eQVzz, for the excited level's tabulated quadrupole moment Q of −132 mb (Stone, IAEA, INDC(NDS)-0833, 2021).", "The isomer shift is against CaSnO₃ or SnO₂, from the density at the nucleus by a straight line that is fitted to the measured shifts of 27 sites. How well it ranks similar crystals hasn't been tested.", "Spin–orbit coupling is left out, which can move the gradients at and beside Sn and Sb. In our tests it moved some heavy elements' by next to nothing, and Bi's in Bi₂Se₃ by over half."], "caution": "The crystal's structure or ground state is in some doubt; see the notes after the results.", "structure": {"cell": {"a": 4.816, "c": 9.77}, "sites": [["Sn", "4e", 0, 0, 0.3334], ["Sb", "2a", 0, 0, 0], ["O", "4f", 0.3066, 0.3066, 0], ["O", "8j", 0.306, 0.306, 0.3323]], "relaxed_in": "r²SCAN", "starting_structure": "a calculated one from the Alexandria database"}, "values": {"sites": {"Sn": {"isomer_shift_mm_per_s": 0.39, "quadrupole_splitting_mm_per_s": -0.53, "Vzz_1e21_V_per_m2": 6.17, "asymmetry": 0.5, "Vzz_axis": "at right angles to c"}}}, "ground_state": {"method": "r²SCAN", "program": "dft", "energy_above_hull_meV_per_atom": 108, "magnetic_order": "none"}, "notes_on_the_results": {"notes": ["By Löwdin's projections, Sn's valence shell holds 0.89 s and 1.43 p electrons, of which the p orbital along the axis of Vzz holds 0.46 electrons, and the two across it 0.49 each on average. These counts move charge from anions to cations, so they compare only between sites with like neighbours, and to about 0.03 electron. In our tests an imbalance of under 0.2 electron followed the gradient poorly. In a few test crystals an s electron was worth about +3.6 mm/s of shift, and a p electron −0.4.", "The remaining notes are on the crystal's structure and ground state.", "By the formula's charges, its Sb has a partly filled s shell, so in the real crystal those ions may split into two valences and open a gap. In our tests BaBiO₃, SrBiO₃ and BiO₂ were metals with one Bi site, but had gaps in lower forms with two."]}, "run_times": {"this_property": ["r²SCAN single point with electric field gradients (18 atoms, 800 k-points): 16 s on 16 vCPUs (Intel Xeon).", "r²SCAN single point with electric field gradients (18 atoms, 384 k-points): 22 s on 4 vCPUs (AMD EPYC).", "r²SCAN single point (18 atoms, 384 k-points): 29 s on 4 vCPUs (AMD EPYC).", "Together these used 7.7 vCPU-minutes."]}}